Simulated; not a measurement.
{"formula": "ReNCl4", "space_group": "I4", "property": "band gap", "method": {"name": "HSE06, without phonons or spin–orbit coupling, but for the values that name the coupling", "program": "dft", "known_error": "We have no test on such crystals, and in our tests on other compounds of early transition metals HSE06 was usually wider than the measured gap, mostly an edge of absorption, by 0.4 to 1.0 eV."}, "notes": ["HSE06's band edges were sought on its k-mesh, at points where the ground state's bands lie at or near their edges, and where its own levels pointed to a narrower gap. So a place that symmetry doesn't fix is usually taken from those bands, and is only rough.", "The change that spin–orbit coupling makes to the gap is from HSE06 made self-consistent with it.", "Coordinates of k are in the reciprocal axes of the conventional cell."], "caution": "The crystal's structure or ground state is in some doubt; see the notes after the results.", "values": {"band_gap_eV": 1.9, "gap_type": "indirect", "valence_top_at": "near k = (0.5, 0.5, 0.4)", "conduction_bottom_at": "Γ", "least_direct_gap_eV": 2.09, "least_direct_gap_at": "near k = (0, 0, 0.27)", "band_gap_with_spin_orbit_eV": 1.87, "least_direct_gap_with_spin_orbit_eV": 2.04}, "structure": {"cell": {"a": 8.216, "c": 4.002}, "sites": [["Re", "2a", 0, 0, 0], ["N", "2a", 0, 0, 0.4161], ["Cl", "8c", 0.0756, 0.7351, 0.9121]], "relaxed_in": "r²SCAN+rVV10", "starting_structure": "a calculated one from the Materials Project"}, "ground_state": {"method": "r²SCAN+rVV10", "program": "dft", "energy_above_hull_meV_per_atom": 108, "band_gap_eV": 1.14, "band_gap_with_spin_orbit_eV": 1.13, "magnetic_order": "none"}, "notes_on_the_results": {"notes": ["The remaining notes are on the crystal's structure and ground state.", "Learned potentials relaxed some other structures of this formula and put them higher, and DFT didn't calculate them, so one may still be lower."]}, "run_times": {"this_property": ["HSE06 single point with band energies, 2 runs (6 atoms): 10 s (24 k-points, bands at 2 k-points) and 23 s (192 k-points, bands at 4 k-points) on 16 vCPUs (AMD EPYC).", "HSE06+SOC single point with band energies (6 atoms, 24 k-points, bands at 2 k-points): 39 s on 16 vCPUs (AMD EPYC).", "Together these used 19 vCPU-minutes."]}}